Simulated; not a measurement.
{"material": "amorphous Zn₀.₆Zr₀.₄O₁.₄ on 4H-SiC", "family": "amorphous insulators on GaN and silicon carbide", "design": {"channel": "4H-SiC", "host": "Zn", "guest": "Zr", "share": 0.4, "nitrogen": 0}, "what": "one cell of amorphous Zn₀.₆Zr₀.₄O₁.₄", "formula": "Zn30Zr20O70", "method": "Quenched from the melt with the learned potential PET-MAD, which also gave the vibrations, and relaxed with its cell in r²SCAN (our DFT code). The gap with vibrations is from one snapshot, so its difference from the gap at rest is noisy. A gap is at Γ. It passes over one filled level for every 20 anions, and up to as many empty ones that are spread over fewer than ten atoms. The optical permittivity is from r²SCAN in VASP.", "check_against_measurements": {"summary": "Barriers for holes were compared with 18 photoemission values from three groups, mostly of simple oxides on GaN. A change of insulator within one group's values was 0.63 eV off, against 1.03 eV for predicting no change, but among the metal oxides alone it was hardly better than predicting no change. Barriers for electrons failed the same check (1.6 eV off, no better than no change), and oxynitrides, the interface's own dipole and the other properties are unchecked.", "properties": {"barrier for holes": {"bar": "missed, with an error in a change of 0.63 eV, where 0.5 was allowed and predicting no change gives 1.03", "least_change_taken_as_resolved": "0.65 eV"}}, "failed": {"barrier for electrons": "an error in a change of 1.63 eV, against a bar of 0.50 and 1.60 for predicting no change"}}, "known_limit": "Against 12 measured cases on GaN and SiC, ten of this method's conduction edges were within about 0.8 eV, as often high as low. MgO's was about 3 eV too low, and that of an oxide of Al and Ti 1.5 eV too high. So a change in the barrier for electrons between insulators was no better than predicting none.", "caveats": ["By our own rule, a cell is partly crystallised if its cations' strongest Bragg peak is over half a perfect crystal's. Glassy ones have 0.15 to 0.4 of it, and some lie between.", "The hybrid's gaps of these glasses can miss those of real films by about 2 eV either way. Silica's is 9.9 eV against a measured 8.9 (Afanas'ev and Stesmans, 2000), and MgO's barriers on GaN are 2.3 eV for holes and 0.1 for electrons, against a measured 1.2 and 2.8 (Supardan and colleagues, 2019)."], "quench_ps": 14.1, "partly_crystallised": false, "density_g_cm3": 5.4, "optical_permittivity_zz": 4.13, "gap_ev": {"r2scan": 3.141, "hse06": 4.3, "dielectric_dependent_pbe0": 4.962, "dielectric_dependent_pbe0_with_vibrations": 4.797}, "cations": {"Zn": {"anions_around": 4.1, "median_bond_angstrom": 1.999}, "Zr": {"anions_around": 6.3, "median_bond_angstrom": 2.131}}, "largest_force_left_ev_angstrom": 0.034, "structure_from_learned_potential": {"lattice_angstrom": [[11.665, 0.0, 0.0], [0.0, 11.665, 0.0], [0.0, 0.0, 11.665]], "sites_fractional": [["Zn", 0.1483, 0.2603, 0.9437], ["O", 0.4547, 0.2441, 0.7275], ["Zn", 0.7881, 0.2284, 0.43], ["O", 0.6196, 0.6084, 0.5168], ["O", 0.4655, 0.2052, 0.1628], ["O", 0.9232, 0.4905, 0.1959], ["O", 0.1949, 0.7974, 0.0552], ["Zn", 0.8906, 0.2929, 0.8802], ["O", 0.9826, 0.7314, 0.2601], ["Zn", 0.2898, 0.268, 0.7084], ["O", 0.1348, 0.7979, 0.5939], ["Zr", 0.2442, 0.5177, 0.914], ["O", 0.4839, 0.0666, 0.4999], ["O", 0.8107, 0.4443, 0.895], ["Zr", 0.5376, 0.2215, 0.5717], ["O", 0.3517, 0.9448, 0.9856], ["O", 0.6865, 0.1447, 0.3196], ["O", 0.8516, 0.3905, 0.4437], ["O", 0.5321, 0.7762, 0.9536], ["O", 0.2369, 0.7888, 0.3156], ["O", 0.7341, 0.6848, 0.8353], ["O", 0.4743, 0.4451, 0.156], ["O", 0.5654, 0.5548, 0.7651], ["O", 0.3359, 0.4674, 0.3544], ["O", 0.7025, 0.3262, 0.1505], ["Zn", 0.204, 0.8994, 0.1861], ["Zr", 0.7036, 0.9598, 0.2685], ["O", 0.1996, 0.5617, 0.1872], ["Zn", 0.5601, 0.6787, 0.6581], ["Zn", 0.9128, 0.9218, 0.511], ["Zr", 0.483, 0.9393, 0.6206], ["Zr", 0.2518, 0.0403, 0.8661], ["Zr", 0.0501, 0.1294, 0.3395], ["O", 0.0902, 0.5824, 0.933], ["Zr", 0.4332, 0.3167, 0.0283], ["O", 0.7352, 0.5921, 0.3052], ["Zn", 0.5532, 0.2523, 0.2993], ["Zn", 0.2455, 0.4791, 0.6203], ["O", 0.6354, 0.843, 0.6609], ["O", 0.0613, 0.9654, 0.4316], ["O", 0.3081, 0.4347, 0.7751], ["Zn", 0.6453, 0.7105, 0.3825], ["Zn", 0.9782, 0.8854, 0.2977], ["O", 0.2154, 0.1447, 0.3815], ["Zr", 0.0148, 0.6437, 0.5782], ["O", 0.6982, 0.2656, 0.5639], ["O", 0.8796, 0.5491, 0.6307], ["O", 0.9062, 0.998, 0.6609], ["Zn", 0.9801, 0.4497, 0.357], ["O", 0.3655, 0.8771, 0.486], ["Zn", 0.1283, 0.6568, 0.297], ["O", 0.0179, 0.3521, 0.9885], ["O", 0.5789, 0.0829, 0.9693], ["O", 0.154, 0.9026, 0.8219], ["Zn", 0.939, 0.1559, 0.6317], ["Zn", 0.8448, 0.7994, 0.9139], ["Zn", 0.8161, 0.6971, 0.6942], ["Zr", 0.9791, 0.0529, 0.0549], ["Zn", 0.7428, 0.9843, 0.7058], ["Zn", 0.0064, 0.3482, 0.1545], ["O", 0.5911, 0.4179, 0.3627], ["O", 0.8371, 0.9406, 0.3676], ["Zn", 0.728, 0.495, 0.4529], ["Zn", 0.5059, 0.1159, 0.8242], ["Zn", 0.0266, 0.8918, 0.7127], ["O", 0.0665, 0.9958, 0.2079], ["O", 0.9658, 0.7549, 0.7873], ["O", 0.0647, 0.573, 0.4322], ["O", 0.674, 0.591, 0.0737], ["O", 0.2254, 0.3301, 0.562], ["O", 0.9391, 0.1642, 0.4649], ["O", 0.351, 0.6036, 0.5713], ["O", 0.5521, 0.9334, 0.1719], ["O", 0.9542, 0.19, 0.1944], ["O", 0.3799, 0.0114, 0.7438], ["O", 0.6027, 0.0714, 0.6848], ["O", 0.7478, 0.9247, 0.8639], ["O", 0.5893, 0.8626, 0.3825], ["Zr", 0.4259, 0.8362, 0.3141], ["Zn", 0.621, 0.8195, 0.8285], ["O", 0.4292, 0.783, 0.7008], ["Zr", 0.3618, 0.7668, 0.9839], ["Zr", 0.2711, 0.7227, 0.6739], ["Zr", 0.4663, 0.5179, 0.4628], ["O", 0.1851, 0.1851, 0.7949], ["O", 0.8909, 0.7664, 0.5595], ["Zr", 0.2557, 0.3185, 0.3975], ["Zr", 0.8559, 0.6564, 0.1794], ["O", 0.5455, 0.3925, 0.9246], ["O", 0.4135, 0.7488, 0.1539], ["O", 0.2692, 0.3693, 0.0061], ["O", 0.1446, 0.5903, 0.6827], ["O", 0.8728, 0.147, 0.9518], ["O", 0.4682, 0.6548, 0.3361], ["O", 0.923, 0.2846, 0.7193], ["O", 0.1331, 0.0987, 0.9967], ["O", 0.3738, 0.165, 0.9554], ["Zn", 0.4796, 0.4161, 0.7532], ["Zn", 0.37, 0.0817, 0.3809], ["O", 0.4833, 0.3959, 0.5785], ["O", 0.7935, 0.0282, 0.131], ["Zr", 0.4526, 0.048, 0.085], ["O", 0.2599, 0.6993, 0.8508], ["Zn", 0.8564, 0.3875, 0.6176], ["O", 0.7407, 0.7965, 0.1891], ["Zn", 0.1976, 0.8776, 0.4563], ["Zn", 0.6076, 0.7697, 0.0973], ["Zr", 0.6428, 0.4689, 0.2011], ["Zn", 0.9461, 0.5114, 0.9685], ["O", 0.0956, 0.3237, 0.3161], ["O", 0.9735, 0.8945, 0.9911], ["O", 0.3487, 0.9859, 0.2412], ["O", 0.9111, 0.677, 0.0165], ["O", 0.3648, 0.5873, 0.0124], ["Zn", 0.7853, 0.1921, 0.1766], ["Zr", 0.079, 0.7615, 0.932], ["O", 0.4221, 0.2482, 0.4055], ["Zr", 0.3606, 0.5769, 0.1991], ["Zn", 0.7368, 0.0519, 0.9681], ["Zr", 0.6675, 0.5324, 0.9042]]}, "structure_after_r2scan": {"lattice_angstrom": [[11.33, -0.032, 0.078], [-0.032, 11.671, -0.366], [0.078, -0.366, 11.42]], "sites_fractional": [["Zn", 0.2244, 0.2287, 0.0444], ["O", 0.4284, 0.2523, 0.7254], ["Zn", 0.7953, 0.2476, 0.4376], ["O", 0.6194, 0.6255, 0.5285], ["O", 0.4514, 0.1798, 0.2007], ["O", 0.8855, 0.4797, 0.1264], ["O", 0.1968, 0.7795, 0.0424], ["Zn", 0.0098, 0.241, 0.8733], ["O", 0.9925, 0.7313, 0.2328], ["Zn", 0.253, 0.2595, 0.7208], ["O", 0.1188, 0.8005, 0.5818], ["Zr", 0.2085, 0.4734, 0.9837], ["O", 0.4777, 0.0841, 0.4918], ["O", 0.7841, 0.4752, 0.8448], ["Zr", 0.5418, 0.2434, 0.5842], ["O", 0.3673, 0.9213, 0.9678], ["O", 0.6891, 0.1486, 0.3322], ["O", 0.8327, 0.3772, 0.3353], ["O", 0.5522, 0.7418, 0.9555], ["O", 0.2249, 0.7816, 0.3158], ["O", 0.7047, 0.6942, 0.7831], ["O", 0.5179, 0.4466, 0.1679], ["O", 0.492, 0.5741, 0.8097], ["O", 0.328, 0.4696, 0.3518], ["O", 0.673, 0.2927, 0.1427], ["Zn", 0.2034, 0.8848, 0.1763], ["Zr", 0.6986, 0.971, 0.271], ["O", 0.1953, 0.5412, 0.1665], ["Zn", 0.5123, 0.6472, 0.6685], ["Zn", 0.9034, 0.9286, 0.5133], ["Zr", 0.4875, 0.9547, 0.6073], ["Zr", 0.2515, 0.0267, 0.8614], ["Zr", 0.0552, 0.1313, 0.3367], ["O", 0.071, 0.563, 0.9307], ["Zr", 0.5004, 0.2999, 0.0503], ["O", 0.7567, 0.6044, 0.3117], ["Zn", 0.5632, 0.2638, 0.3079], ["Zn", 0.2425, 0.487, 0.6704], ["O", 0.6468, 0.8818, 0.6258], ["O", 0.06, 0.9808, 0.4367], ["O", 0.2686, 0.4137, 0.818], ["Zn", 0.6412, 0.7113, 0.3802], ["Zn", 0.9799, 0.8793, 0.3011], ["O", 0.2299, 0.1545, 0.3652], ["Zr", 0.9903, 0.6489, 0.5837], ["O", 0.7145, 0.2963, 0.5815], ["O", 0.871, 0.5124, 0.5782], ["O", 0.9106, 0.0125, 0.6655], ["Zn", 0.9778, 0.4398, 0.3932], ["O", 0.3556, 0.862, 0.5072], ["Zn", 0.124, 0.6412, 0.287], ["O", 0.0898, 0.3325, 0.0081], ["O", 0.5804, 0.132, 0.9792], ["O", 0.1706, 0.8829, 0.7961], ["Zn", 0.9621, 0.1686, 0.6347], ["Zn", 0.8305, 0.7967, 0.8711], ["Zn", 0.7332, 0.7344, 0.6222], ["Zr", 0.9808, 0.0379, 0.0521], ["Zn", 0.7422, 0.0079, 0.7112], ["Zn", 0.0004, 0.3554, 0.1609], ["O", 0.6134, 0.4288, 0.3701], ["O", 0.8395, 0.9536, 0.3643], ["Zn", 0.7466, 0.501, 0.4647], ["Zn", 0.5004, 0.1375, 0.8253], ["Zn", 0.0227, 0.8991, 0.7133], ["O", 0.0671, 0.9869, 0.2079], ["O", 0.9646, 0.7482, 0.761], ["O", 0.0532, 0.5817, 0.4252], ["O", 0.6835, 0.5832, 0.0797], ["O", 0.2203, 0.3434, 0.5767], ["O", 0.9496, 0.1868, 0.4692], ["O", 0.3577, 0.6019, 0.5862], ["O", 0.5812, 0.9489, 0.1305], ["O", 0.9656, 0.1907, 0.1913], ["O", 0.3848, 0.023, 0.7406], ["O", 0.6053, 0.1025, 0.6853], ["O", 0.7251, 0.9316, 0.8611], ["O", 0.577, 0.8666, 0.3673], ["Zr", 0.4063, 0.8097, 0.3272], ["Zn", 0.5905, 0.8301, 0.8182], ["O", 0.4429, 0.8008, 0.7188], ["Zr", 0.3683, 0.7356, 0.9656], ["Zr", 0.2638, 0.7413, 0.6687], ["Zr", 0.4712, 0.4978, 0.4655], ["O", 0.1527, 0.1501, 0.7868], ["O", 0.8718, 0.7679, 0.5341], ["Zr", 0.2524, 0.3264, 0.4086], ["Zr", 0.8494, 0.67, 0.1574], ["O", 0.557, 0.3934, 0.9242], ["O", 0.4225, 0.7315, 0.1564], ["O", 0.325, 0.3606, 0.08], ["O", 0.137, 0.6078, 0.6671], ["O", 0.8967, 0.1388, 0.9447], ["O", 0.4652, 0.643, 0.3462], ["O", 0.9538, 0.2997, 0.7334], ["O", 0.155, 0.0788, 0.0167], ["O", 0.3694, 0.1585, 0.9635], ["Zn", 0.4475, 0.415, 0.7892], ["Zn", 0.3896, 0.0945, 0.3497], ["O", 0.5104, 0.4225, 0.6125], ["O", 0.8038, 0.0283, 0.1298], ["Zr", 0.4468, 0.0355, 0.0828], ["O", 0.2543, 0.6903, 0.8378], ["Zn", 0.823, 0.3939, 0.6934], ["O", 0.7408, 0.8014, 0.1944], ["Zn", 0.1883, 0.8846, 0.4592], ["Zn", 0.5957, 0.7739, 0.1127], ["Zr", 0.7023, 0.4584, 0.2069], ["Zn", 0.9095, 0.5122, 0.9491], ["O", 0.0949, 0.3302, 0.3227], ["O", 0.9823, 0.8906, 0.9584], ["O", 0.3586, 0.9595, 0.2351], ["O", 0.8913, 0.6897, 0.9868], ["O", 0.3603, 0.5687, 0.0114], ["Zn", 0.7943, 0.1943, 0.1896], ["Zr", 0.0773, 0.7404, 0.9127], ["O", 0.438, 0.2948, 0.4358], ["Zr", 0.3758, 0.5503, 0.1922], ["Zn", 0.7354, 0.065, 0.9729], ["Zr", 0.6413, 0.5664, 0.901]]}, "run_times": ["r²SCAN and HSE06 on the channel's crystal in our DFT code (8 atoms): 8 s on 16 vCPUs (Intel Xeon).", "melt, quench and vibrations of the glass with PET-MAD, 6 runs (120 atoms): 1,782 to 2,508 s each on 4 vCPUs (AMD EPYC).", "r²SCAN relaxation of the glass in our DFT code, 6 runs (120 atoms): 256 to 1,045 s each on 16 vCPUs (Intel Xeon).", "levels of the glass in our DFT code, once with HSE06 and twice with dielectric-dependent PBE0, 6 runs (120 atoms): 547 to 1,359 s each on 16 vCPUs (Intel Xeon).", "melt and quench of the insulator on the channel with PET-MAD, 10 runs (288 atoms): 636 to 2,735 s each on 16 vCPUs (AMD EPYC, Intel Xeon).", "r²SCAN relaxation of the stack in our DFT code, 10 runs (384 atoms): 266 to 591 s each on 16 vCPUs (Intel Xeon)."]}